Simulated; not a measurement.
{"formula": "Y2In5Sn", "space_group": "Pbam", "property": "plasma frequency and Fermi velocity", "method": {"name": "r²SCAN", "program": "The DFT code and BoltzTraP2 26.3.1", "known_error": "In our tests on 28 metals, its plasma frequencies missed the measured ones by 13% in the median and were mostly too high, most of all in the magnets Fe and FeSn, at 1.7 and 2.6 times the measured."}, "notes": ["BoltzTraP2 interpolated the bands from 11890 irreducible k-points. The sums over the Fermi surface are at 300 K, without spin–orbit coupling. The plasma frequency is Drude's, unscreened. All electrons are taken to have one mean free path λ, which isn't calculated. Correlations that make electrons heavier are left out.", "The remaining notes are on the crystal's structure and ground state.", "r²SCAN puts grey tin, the reference for Sn, about 0.1 eV per atom too far below white tin, the metal (against the real difference in Mehl et al., arXiv:2010.07168). So a metal's formation energy can be about 0.1 eV too high for each Sn atom, as our fit to measured intermetallics also finds, with a wide scatter. That changes its energy above the hull only where elemental Sn is a competing phase."], "values": {"plasma_frequency_eV": 5.22, "rms_fermi_velocity_1e5_m_per_s": 8.07, "resistivity_times_mean_free_path_1e-16_ohm_m2": 15.9, "lowest_plasma_frequency_eV": 4.98, "highest_plasma_frequency_eV": 5.51, "resistivity_times_mean_free_path_along_best_axis_1e-16_ohm_m2": 14.8, "resistivity_times_mean_free_path_along_worst_axis_1e-16_ohm_m2": 16.9}, "structure": {"cell": {"a": 6.6, "b": 13.128, "c": 4.587}, "sites": [["Y", "4g", 0.237, 0.3784, 0], ["In", "2b", 0, 0, 0.5], ["In", "4g", 0.2362, 0.1288, 0], ["In", "4h", 0.0126, 0.7514, 0.5], ["Sn", "2d", 0, 0.5, 0.5]], "relaxed_in": "r²SCAN", "starting_structure": "a calculated one from the Alexandria database"}, "ground_state": {"method": "r²SCAN", "program": "dft", "energy_above_hull_meV_per_atom": 6, "magnetic_order": "none"}, "notes_on_the_results": {"notes": ["The plasma frequency is 5.51 eV along a, 5.15 along b and 4.98 along c, with a root mean square of 5.22. On their own k-mesh, these sums have 0.40 states per eV and atom at the Fermi level.", "The resistivity times λ is 14.8 × 10⁻¹⁶ Ω m² along a, 16.1 along b and 16.9 along c, with a harmonic mean of 15.9."]}, "run_times": {"this_property": ["r²SCAN single point with band energies, 21 runs (16 atoms, 120 k-points): from 19 s (bands at 42 k-points) to 3.2 min (bands at 1,698 k-points) on 16 vCPUs (AMD EPYC), summing to 33 min.", "BoltzTraP2, band interpolation and Boltzmann transport, 5 runs (16 atoms, 8 bands): from 4 s (42 irreducible k-points) to 28 s (1,624 irreducible k-points) on 4 vCPUs (AMD EPYC), summing to 60 s.", "BoltzTraP2, band interpolation and Boltzmann transport, 2 runs (16 atoms, 8 bands): 65 s (4,312 irreducible k-points) and 8.4 min (11,890 irreducible k-points) on 32 vCPUs (AMD EPYC).", "Together these used 14 vCPU-hours."]}}